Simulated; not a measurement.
{"formula": "V4GaSnN2", "space_group": "P-6m2", "property": "magnetic ground state among collinear orders", "method": {"name": "r²SCAN", "program": "dft", "known_error": "On metals of V to Ni other than oxides and halides in our tests, it told rightly whether a magnet has a net moment or is an antiferromagnet in 82 of 96, made strong magnets' net moments 14% too large on average, and gave moments to 13 of 22 that have no magnetic order. Its competing phases and elements may have used any of our builds. Put on one zero, their energies agreed within 0.13 meV per atom in nine of ten, but about one magnetic run in fifty ended in another state."}, "notes": ["The moments are spins alone, and a site's is that within a sphere whose radius is about 0.4 of its atom's shortest bond.", "A label such as V1 counts that element's sites, in the structure's order.", "The values with spin–orbit coupling rest on a further run, with no atom moved and the spins started along c. All the others leave it out.", "Plain r²SCAN's moments in the antiferromagnetic metals that we tested were about right where the measured ones are large, but 1 to 2 μB too high where those are about 2 μB or less. Plain r²SCAN also gives moments, small or large, to many metals that have no magnetic order."], "caution": "Some of these results are doubtful; see the notes after them.", "structure": {"cell": {"a": 3.06, "c": 12.647}, "sites": [["V", "2g", 0, 0, 0.3206], ["V", "2h", "1/3", "2/3", 0.1631], ["Ga", "1a", 0, 0, 0], ["Sn", "1d", "1/3", "2/3", 0.5], ["N", "2i", "2/3", "1/3", 0.2433]], "relaxed_in": "r²SCAN", "starting_structure": "a calculated one from the Open Quantum Materials Database"}, "values": {"magnetic_order": "antiferromagnetic", "kind_of_order_is_decided_in_this_method": true, "net_moment_μB_per_formula_unit": 0.0, "site_moments_μB": {"V1": [1.09, -1.09], "V2": [1.05, -1.05], "Sn": [0.05, -0.05]}, "with_spin_orbit": {"sizes_of_spin_moments_μB": {"V": 1.06}}, "without_it_on_the_same_k_points": {"sizes_of_spin_moments_μB": {"V": 1.06}}, "list_of_orders": [{"order": "the ground state's order (spins opposed in all of the V1–V2 pairs at 2.68 Å, all at 4.05 Å, all of the V2–V2 pairs at 4.17 Å and none of the V1–V1 pairs at 4.54 Å)", "energy_meV_per_magnetic_atom": -6.1}, {"order": "spins opposed in all of the V1–V2 pairs at 2.68 Å, all at 4.05 Å, none of the V2–V2 pairs at 4.17 Å and none of the V1–V1 pairs at 4.54 Å", "energy_meV_per_magnetic_atom": 0}, {"order": "spins opposed in all of the V1–V2 pairs at 2.68 Å, all at 4.05 Å, all of the V2–V2 pairs at 4.17 Å and all of the V1–V1 pairs at 4.54 Å", "energy_meV_per_magnetic_atom": 20}]}, "ground_state": {"method": "r²SCAN", "program": "dft", "energy_above_hull_meV_per_atom": 89}, "notes_on_the_results": {"notes": ["By their coarse meshes of k-points, the list's energies can be several meV off.", "Spins are opposed in all of the V1–V2 pairs at 2.66 Å and in none of the V1–V1 pairs at 3.06 Å. The pairs that N bridges at over 140° are V–N–V at 4.06 Å (179°), all opposed.", "This is the lowest state found from 16 collinear starts. The list's distances and energies, per V, are from rougher runs with fewer k-points, on the structure relaxed from parallel spins. With the two compared states relaxed and with the full k-points, this state lies 7.2 meV per V below the state that parallel spins led to. Some spins of a parallel start turned over by themselves, so there is no relaxed parallel state to compare with. The list leaves out further states, from +21 up."]}}